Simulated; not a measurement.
{"fragment": "CH3", "formula": "CH3", "covered_by": "CH2CHCH2*, 3 in the cell, or 2.7 a nm²", "face": "Mo(321)", "about": "Part of a network of reactions for the thermal atomic layer deposition of Mo on itself. The slab was cut from the crystal at rev-vdW-DF2's lattice (a = 3.149 Å), and is 8.2 Å thick, with its lowest 45% of atoms held. It has narrow (110) terraces, between close-packed steps. In rev-vdW-DF2's tests of this slab with Cl, CO and an adatom, a finer k-mesh than the energies' moved an energy of adsorption by up to 0.02 eV (0.9%), a wider cell (where the site was the same) by 0.010 eV (0.5%), and more held layers by 0.007 eV (0.4%), where the percentages are of those energies' mean size.", "method": "Plane-wave PAW DFT in our DFT code. rev-vdW-DF2 made the structures and vibrations, from starts that learned potentials proposed, and r²SCAN+rVV10, optB88-vdW and RPBE are single points on those structures. optB88-vdW is close kin to rev-vdW-DF2, so their agreement shows little. RPBE has no dispersion, so it binds large fragments too weakly, to the slab and to each other. A star marks what is adsorbed. Energies are electronic, with no zero-point energy unless they say so. PET-MAD ran with D3 dispersion. The slab is Mo66, with its lowest 30 atoms held, in a cell of 1.11 nm² by 25 Å, with a dipole correction. Its k-mesh is 2×2 shifted for structures and 3×3 for energies, which are extrapolated from a Gaussian smearing of 0.2 eV. Each energy had a search for lower electronic states. rev-vdW-DF2's also tested for a magnet, and the other methods have spin only where it found one. In a bond or a structure the slab's atoms are marked (s) and the layer's (l), and z is from the slab's highest atom under the layer alone. Atoms count as bonded within 1.22 times the sum of their covalent radii plus 0.1 Å, and hollows of different stacking aren't told apart. Wavenumbers are with the slab held still, so by the reduced mass the stretch of a bond to one of its atoms is too low, by up to about half where that atom is much the lighter. The layer is held still too, so the stretch of a heavy atom's bond to one of its light atoms can be several times too low. The layer's copies are spectators, and whatever the equation names is added to them. Every structure has that same count, which stay whole on the slab but are arranged anew, and its energy is taken against the layer alone, as its own search arranged it, which needn't be the lowest way. What is added can squeeze the spectators into the rest of a small cell, which can cost more than on a wide face at this coverage. Only a metal atom that is added, bare or in a complex, may bond to spectators, and not if one of its ligands is their like. Any other bond to one counts as another species, and so as another step. Whether such a layer would form, or last at a process's temperature, isn't tested here.", "the_layer_alone_in_rev-vdW-DF2": {"copies_by_their_bonds": {"C to 1 Mo; C to 2 Mo; C to 3 Mo; H to 1 Mo (×2)": 3}}, "known_errors": ["Against 9 binding energies of H, O and small molecules on Ru, Rh and Ir, derived from measurements, the mean absolute error was 0.33 eV (29% of the mean size) in rev-vdW-DF2, 0.49 (43%) in r²SCAN+rVV10, 0.33 (29%) in optB88-vdW and 0.29 (25%) in RPBE. In rev-vdW-DF2, all of them were too strong. RPBE's error is mostly that of NH₃ and two alkanes, which it binds too weakly or not at all. In rev-vdW-DF2, 7 differences between them of over 0.2 eV (0.61 on average) were 25% off, and 100% had the right sign. So rev-vdW-DF2 missed our pass mark (0.2 eV and 25%, with differences under 50% off and 85% right in sign). Trends between faces are barely tested. No measured case had a halogen, a precursor or a large ligand, or was on Mo or a compound.", "That check is of clean faces. Among spectators only two values were checked, water's binding among O on Ru and CO's barrier to burning among O on Rh (with 0.44 of a layer, against the measured 0.5), and the mean absolute error was 0.18 eV (20% of the mean size) in rev-vdW-DF2, 0.33 (37%) in r²SCAN+rVV10, 0.18 (21%) in optB88-vdW and 0.27 (30%) in RPBE. These are too few for a pass.", "A lower arrangement may exist. A fragment that is no step's reactant has seldom had such a start.", "Of 161 random states and tops on covered faces, a search twice as long from another seed found one lower by over 0.1 eV for 29 (18%), by 1.12 eV at most, and only a higher one for 25. It found one for 1 of the 2 that had none.", "In 14 random cases with no spin in the narrower cells, VASP's r²SCAN+rVV10 gave the saddles' heights over their two ends within 0.008 eV of this program's on average (1.0% of their mean size), and 0.04 eV at worst."], "search": "The learned potential PET-MAD relaxed 68 starts, and then 32 changes to the lowest. One more had DFT's state on the clean face, held while the spectators settled. Some were set aside, as a spectator broke up (7 starts); it bonded to a spectator (7 starts). Another learned potential relaxed the lowest again. DFT relaxed 5 of the proposed structures.", "reaction": "CH3(g) → CH3*", "its_energy_eV": {"covered": {"rev-vdW-DF2": -2.5, "r²SCAN+rVV10": -2.42, "optB88-vdW": -2.39, "RPBE": -1.61, "range": "0.89 eV, 40% of their mean size (0.11 eV without RPBE)", "signs": "agree"}, "clean": {"rev-vdW-DF2": -2.82, "r²SCAN+rVV10": -2.82, "optB88-vdW": -2.76, "RPBE": -2.34}}, "rise_from_the_clean_face_eV": {"rev-vdW-DF2": 0.32, "r²SCAN+rVV10": 0.4, "optB88-vdW": 0.37, "RPBE": 0.73, "range": "0.41 eV, 90% of their mean size (0.08 eV without RPBE)", "signs": "agree"}, "in_rev-vdW-DF2": {"bonded": "C to 2 Mo", "bonded_on_the_clean_face": "C to 2 Mo", "bonds_to_the_slab_Å": {"C1–Mo(s)": [2.25, 2.38]}, "own_bonds_Å": {"C1–H2": 1.11, "C1–H3": 1.13, "C1–H4": 1.11}, "bader_charge_e": -0.5, "bader_charges_e": {"C1": -0.49, "H2": -0.0, "H3": -0.02, "H4": 0.01}, "work_function_eV": {"the_layer_alone": 3.6, "with_it": 3.59}, "wavenumbers_cm-1": "132 186 240 390 473 561 1177 1310 1371 2681 2899 2952", "to_the_nearest_spectators_Å": ["H2–H(l) 2.09", "H4–H(l) 2.68", "H2–H(l) 3.33"], "structure_Å": "C1 0.00 0.00 1.75; H2 -0.69 -0.35 2.54; H3 0.96 -0.56 1.94; H4 0.28 1.05 1.95; Mo(s) -1.32 0.45 -0.02; Mo(s) 0.66 -1.39 -0.07; H(l) -1.95 -1.95 2.06; H(l) 0.93 3.57 1.31; H(l) -3.61 1.25 2.72"}, "run_times": ["a search for a fragment's layers with the learned potential PET-MAD (162 atoms): 6,556 s on 16 vCPUs (AMD EPYC).", "anneals by molecular dynamics, and relaxations with a learned potential, and not DFT (90 atoms): 117 s on one shared H100.", "relaxations with a learned potential, and not DFT, 2 runs (90 to 94 atoms): 1 s each on one shared H100.", "rev-vdW-DF2 relaxation of a slab in our DFT code, 9 runs (90 to 94 atoms): 74 to 466 s each on 16 vCPUs (AMD EPYC, Intel Xeon).", "rev-vdW-DF2 single point on a slab in our DFT code, with a search for lower electronic states, 4 runs (90 to 94 atoms): 73 to 850 s each on 16 vCPUs (AMD EPYC, Intel Xeon).", "a search for a fragment's poses with the learned potential PET-MAD (70 atoms): 120 s on 16 vCPUs (Intel Xeon).", "a search for a fragment's poses among spectators with the learned potential PET-MAD (94 atoms): 435 s on 16 vCPUs (Intel Xeon).", "a search for spectators' places around a held fragment with the learned potential PET-MAD (94 atoms): 107 s on 16 vCPUs (AMD EPYC).", "r²SCAN+rVV10 single point on a slab in our DFT code, with a search for lower electronic states, 2 runs (90 to 94 atoms): 221 to 640 s each on 16 vCPUs (Intel Xeon).", "optB88-vdW single point on a slab in our DFT code, with a search for lower electronic states, 2 runs (90 to 94 atoms): 55 to 113 s each on 16 vCPUs (AMD EPYC, Intel Xeon).", "RPBE single point on a slab in our DFT code, with a search for lower electronic states, 2 runs (90 to 94 atoms): 47 to 68 s each on 16 vCPUs (AMD EPYC, Intel Xeon).", "rev-vdW-DF2 force constants of an adsorbate by finite differences in our DFT code (94 atoms): 1,111 s on 16 vCPUs (Intel Xeon)."]}